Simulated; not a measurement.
{"formula": "KLaMgS3", "space_group": "Pnma", "property": "relaxed structure and formation energy", "method": {"name": "r²SCAN+rVV10", "program": "dft"}, "notes": ["A learned potential took the relaxation's first steps, and DFT finished it. No distortion of lower symmetry was looked for, except any that an order of spins or orbitals brings, so the crystal may be unstable against one.", "The hull is built from a list of measured and predicted phases of these elements, in the same method. Most of those were relaxed by a learned potential and then loosely by DFT, which in a few left the potential's cell as it was.", "A label such as S1 counts that element's sites, in the structure's order.", "Our list of phases has no other structure of this formula, so none was compared.", "The gap in r²SCAN+rVV10 is typically 20 to 30% too narrow, by our tests."], "values": {"formation_energy_eV_per_atom": -1.995, "energy_above_hull_meV_per_atom": 41, "cohesive_energy_eV_per_atom": 4.69, "band_gap_eV": 3.0, "gap_is_direct": false, "least_direct_gap_eV": 3.09, "density_g_per_cm3": 3.3, "volume_Å3_per_atom": 25.03, "magnetic_order": "none", "dimensions_of_bonding": 3, "is_polar": false, "nearest_neighbours_Å": {"Mg–S": 2.4, "La–S": 2.9, "K–S": 3.19}, "neighbours": {"K": "7 S at 3.19 to 3.48 Å [1 more S at 3.98 Å]", "La": "7 S at 2.90 to 3.14 Å", "Mg": "4 S (1 at 2.40, 1 at 2.41 and 2 at 2.44 Å) [MgS₄ tetrahedron, angles 102 to 124°]", "S1": "1 Mg at 2.41 Å, 3 La (1 at 2.95 and 2 at 2.96 Å) and 2 K at 3.48 Å", "S2": "2 Mg at 2.44 Å (124° apart), 2 La at 3.07 and 3.14 Å and 2 K at 3.25 Å", "S3": "1 Mg at 2.40 Å, 2 La at 2.90 Å and 3 K (1 at 3.19 and 2 at 3.28 Å)"}, "shortest_distances_of_other_pairs_Å": {"K–Mg": 3.56, "La–Mg": 3.74}, "lowest_mixture_of_other_formulas": [{"formula": "KLaS2", "space_group": "R-3m", "share_of_atoms": 0.667, "formation_energy_eV_per_atom": -2.205, "structure_is_from": "the Materials Project"}, {"formula": "MgS", "space_group": "Fm-3m", "share_of_atoms": 0.333, "formation_energy_eV_per_atom": -1.699, "structure_is_from": "the Materials Project"}], "energy_above_that_mixture_meV_per_atom": 41}, "structure": {"cell": {"a": 11.508, "b": 4.305, "c": 12.127}, "sites": [["K", "4c", 0.16, 0.25, 0.0041], ["La", "4c", 0.0185, 0.25, 0.6697], ["Mg", "4c", 0.2431, 0.25, 0.2887], ["S", "4c", 0.1115, 0.25, 0.4428], ["S", "4c", 0.2838, 0.25, 0.6981], ["S", "4c", 0.4478, 0.25, 0.3271]], "relaxed_in": "r²SCAN+rVV10", "before_relaxation": {"source": "a calculated one from the Open Quantum Materials Database", "space_group": "Pnma", "cell": {"a": 11.536, "b": 4.33, "c": 12.223}, "sites": [["K", "4c", 0.1606, 0.25, 0.0054], ["La", "4c", 0.0181, 0.25, 0.6694], ["Mg", "4c", 0.2435, 0.25, 0.2905], ["S", "4c", 0.1101, 0.25, 0.443], ["S", "4c", 0.2825, 0.25, 0.7001], ["S", "4c", 0.4494, 0.25, 0.3253]]}}, "notes_on_the_results": {"notes": ["Through its 7 S, La shares edges with 4 La and 4 Mg, and corners with 2 La and 1 Mg. Through its 4 S, Mg shares edges with 4 La, and corners with 1 La and 2 Mg (Mg–S–Mg 124°). That count leaves out K.", "The formation energy is relative to bcc K, double hcp La, hcp Mg and orthorhombic S₈.", "No moments survive from a start with parallel spins.", "The band gap is indirect, from Γ to a point near k = (0, 0.26, 0). The least direct gap lies at Γ. Here k is in the reciprocal axes of the conventional cell."], "on_the_method": {"known_error": "On compounds with a large volume per atom in our tests, it missed measured formation enthalpies by 0.06 eV per atom and volumes by 1.7% on average. Its competing phases and elements may have used any of our builds. Put on one zero, their energies agreed within 0.13 meV per atom in nine of ten, but about one magnetic run in fifty ended in another state."}}, "run_times": {"relaxation_and_ground_state": ["The learned potential PET-MAD, first guess at the structure, which DFT may not use (24 atoms): 9 s on 4 vCPUs (AMD EPYC).", "r²SCAN+rVV10 single point, 2 runs (24 atoms): 17 s (20 k-points, spin-polarised) and 21 s (84 k-points) on 16 vCPUs (Intel Xeon).", "r²SCAN+rVV10 relaxation (24 atoms, 20 k-points, 6 steps): 28 s on 16 vCPUs (Intel Xeon).", "r²SCAN+rVV10 single point with band energies, 3 runs (24 atoms, 20 k-points): from 13 s (bands at 6 k-points) to 32 s (bands at 55 k-points) on 16 vCPUs (Intel Xeon), summing to 63 s.", "Together these used 35 vCPU-minutes."]}}